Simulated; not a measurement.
{"formula": "Ag2Te2Se3", "space_group": "P-1", "property": "plasma frequency and Fermi velocity", "method": {"name": "r²SCAN+rVV10", "program": "The DFT code and BoltzTraP2 26.3.1", "known_error": "In our tests on 28 metals, its plasma frequencies missed the measured ones by 13% in the median and were mostly too high, most of all in the magnets Fe and FeSn, at 1.7 and 2.6 times the measured."}, "notes": ["BoltzTraP2 interpolated the bands from 1802 irreducible k-points. The sums over the Fermi surface are at 300 K, without spin–orbit coupling. The plasma frequency is Drude's, unscreened. All electrons are taken to have one mean free path λ, which isn't calculated. Correlations that make electrons heavier are left out."], "caution": "The crystal's structure or ground state is in some doubt; see the notes after the results.", "structure": {"cell": {"a": 3.856, "b": 6.273, "c": 8.109, "alpha": 71.76, "beta": 89.69, "gamma": 72.98}, "sites": [["Ag", "2i", 0.1299, 0.7813, 0.337], ["Te", "2i", 0.4031, 0.2099, 0.1879], ["Se", "1a", 0, 0, 0], ["Se", "2i", 0.2062, 0.5792, 0.6665]], "relaxed_in": "r²SCAN+rVV10", "starting_structure": "a calculated one from the Alexandria database"}, "values": {"plasma_frequency_eV": 3.27, "rms_fermi_velocity_1e5_m_per_s": 5.48, "resistivity_times_mean_free_path_1e-16_ohm_m2": 26.9, "lowest_plasma_frequency_eV": 1.68, "highest_plasma_frequency_eV": 4.23, "resistivity_times_mean_free_path_along_best_axis_1e-16_ohm_m2": 17.3, "resistivity_times_mean_free_path_along_worst_axis_1e-16_ohm_m2": 78.9}, "ground_state": {"method": "r²SCAN+rVV10", "program": "dft", "energy_above_hull_meV_per_atom": 93, "magnetic_order": "none"}, "notes_on_the_results": {"notes": ["The plasma frequency is 4.23 eV at 13° from [1−1−1], 3.38 at 23° from a and 1.68 at 19° from [1−11], with a root mean square of 3.27. On their own k-mesh, these sums have 0.35 states per eV and atom at the Fermi level.", "The resistivity times λ is 17.3 × 10⁻¹⁶ Ω m² at 15° from [1−1−1], 24.3 at 25° from a and 78.9 at 19° from [1−11], with a harmonic mean of 26.9.", "The remaining notes are on the crystal's structure and ground state.", "Started from a learned potential's guess instead, DFT relaxes the crystal into another form, with space group P-1 and 26.11 Å³ per atom, which is 5 meV per atom lower, and which the energy above the hull doesn't count."]}, "run_times": {"this_property": ["r²SCAN+rVV10 single point with band energies, 5 runs (7 atoms, 288 k-points): from 13 s (bands at 242 k-points) to 46 s (bands at 1,802 k-points) on 16 vCPUs (AMD EPYC), summing to 1.8 min.", "BoltzTraP2, band interpolation and Boltzmann transport, 3 runs (7 atoms, 3 bands): from 4 s (242 irreducible k-points) to 13 s (1,802 irreducible k-points) on 4 vCPUs (AMD EPYC), summing to 21 s.", "Together these used 31 vCPU-minutes."]}}